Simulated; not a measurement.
{"formula": "Ga2TeSe4", "space_group": "I4/m", "property": "point defect", "of": {"defect": "Cl on Se's site"}, "method": {"name": "DD-RSH-CAM supercell at one k-point, with the atoms held where r²SCAN+rVV10 left them after a search in PBEsol, and corrected for its size", "program": "VASP 6.6.1, with our DFT code for the band gap and the permittivities, and pydefect 0.10.1 for the correction", "known_error": "Seventeen donors' levels were 0.19 eV from measured ones on average, but the six deeper than 0.1 eV were 0.4 off and the worst 1.7."}, "notes": ["Charges from +1 to −1 were calculated, in a supercell of 56 atoms whose images lie 12.4 Å apart. There, at one mean-value k-point, away from Γ, VASP relaxed twelve defect structures with PBEsol, and then, with r²SCAN+rVV10, the best at each charge that the defect held. A relaxation stops, often at its first step in the second functional, once it is predicted to gain under 4 meV more in the first or 8 meV in the second, and that gain is counted. One that runs out of steps may have up to 50 meV left. The size correction (after Kumagai and Oba) uses a static permittivity of 10 to 23 by axis.", "VASP then ran DD-RSH-CAM on four of the defect's structures and on the perfect cell, with the atoms held. Those are the states that were stable in r²SCAN or might become so, and the hybrid hasn't tested any other charge. The valence-band top is the perfect cell's highest level, moved by r²SCAN's step from its k-point to the true top, and the gap of 2.3 eV is DD-RSH-CAM's by our DFT code. These values leave out spin–orbit coupling, which hardly changes the ground state's gap. DD-RSH-CAM's share of exact exchange falls from 100% at short range to 11% at long range, which is the inverse of the crystal's electronic permittivity, and is half way between at 0.4 Å.", "Only the nearest neighbours are listed, so longer bonds may be left out.", "The remaining notes are on the crystal's structure and ground state.", "The gap in r²SCAN+rVV10 is typically 20 to 30% too narrow, by our tests."], "values": {"host_band_gap_eV": 2.3, "stable_charges": [1, -1], "transition_levels": [{"charges": "+1/-1", "above_valence_band_eV": 1.52, "below_conduction_band_eV": 0.78}]}, "structure": {"cell": {"a": 7.509, "c": 6.402}, "sites": [["Ga", "4d", 0, 0.5, 0.25], ["Te", "2a", 0, 0, 0], ["Se", "8h", 0.1769, 0.3329, 0]], "relaxed_in": "r²SCAN+rVV10", "starting_structure": "a calculated one, made by putting other elements into a structure from the Materials Project or the Crystallography Open Database and relaxing it with the learned potential PET-OMat"}, "ground_state": {"method": "r²SCAN+rVV10", "program": "our DFT code", "energy_above_hull_meV_per_atom": 0, "magnetic_order": "none"}, "notes_on_the_results": {"notes": ["As the Fermi level rises through the gap, the defect's charge goes from +1 to −1. (+1/−1) lies 1.52 eV above the valence-band top and 0.78 eV below the conduction-band bottom. It takes more than one electron at once (negative U), and there the charge 0 lies 0.22 eV higher.", "Counting from the valence-band top, the study from r²SCAN+rVV10's energies, in HSE06's gap of 2.2 eV, has (+1/−1) at 1.39 eV. That puts (+1/−1) 0.81 eV below HSE06's conduction-band bottom.", "At a charge of +1, it has 2 Ga at 2.41 Å, where Se had 2 Ga at 2.43 Å and 1 Te at 2.83 Å (of which 1 Te is now 3.22 Å away), and lies 0.3 Å off the site. At a charge of −1, it has 1 Ga at 2.27 Å, where Se had 2 Ga at 2.43 Å and 1 Te at 2.83 Å (of which 1 Ga is now 2.81 Å away and 1 Te is now 3.35 Å away), and lies 1.0 Å off the site, and one Te atom has moved 0.8 Å off its site."]}, "run_times": {"this_property": ["Our DFT code, r²SCAN DFPT permittivity and Born charges with their ground state (7 atoms, 96 k-points, further k-points of its own for the field's response): 13 s on 16 vCPUs (AMD EPYC).", "Our DFT code, RPA@r²SCAN dielectric matrix at one q-point with its ground state (7 atoms, 3 k-points, 753 empty bands, 150 eV screening cutoff): 17 s on 16 vCPUs (Intel Xeon).", "Our DFT code, DD-RSH-CAM single point (7 atoms, 45 k-points): 4.8 min on 16 vCPUs (Intel Xeon).", "Our DFT code, DD-RSH-CAM's screened stand-in single point with band energies (7 atoms, 45 k-points, bands at 8 k-points): 5.2 min on 16 vCPUs (Intel Xeon).", "Our DFT code, r²SCAN single point, 2 runs (7 atoms): 6 s (45 k-points) and 11 s (6×6×6 k-mesh) on 4 vCPUs (AMD EPYC).", "Our DFT code, r²SCAN single point with band energies, 3 runs (7 atoms, 45 k-points): from 6 s to 9 s (both of those: bands at 45 k-points) on 4 vCPUs (AMD EPYC), summing to 24 s.", "Our DFT code, HSE06 single point with band energies (7 atoms, 45 k-points, bands at 8 k-points): 3.1 min on 16 vCPUs (Intel Xeon).", "Our DFT code, r²SCAN single point with band energies (7 atoms, 108 k-points, bands at 4 k-points): 7 s on 4 vCPUs (Intel Xeon).", "Our DFT code, r²SCAN DFPT Γ-point phonons, permittivity and Born charges with their ground state (7 atoms, 96 k-points, further k-points of its own for the field's response): 39 s on 16 vCPUs (Intel Xeon).", "pydefect, finite-size charge corrections, 26 runs: 2 to 4 s each on 4 vCPUs (AMD EPYC), summing to 66 s.", "Its runs, timed or not, include those on the perfect crystal, and the semilocal search for the defect's structures."]}}